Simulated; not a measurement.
{"formula": "Yb2Au2Pb", "space_group": "P4/mbm", "property": "relaxed structure and formation energy", "method": {"name": "r²SCAN", "program": "our DFT code", "known_error": "On alloys and other crystals with few anions or none in our tests, it missed measured formation enthalpies by 0.05 eV per atom and volumes by 1.5% on average. Its competing phases and elements may have used any of our builds. Put on one zero, their energies agreed within 0.13 meV per atom in nine of ten, but about one magnetic run in fifty ended in another state."}, "notes": ["The hull is built from a list of measured and predicted phases of these elements, in the same method. Most of those were relaxed by a learned potential and then loosely by DFT, which in a few left the potential's cell as it was.", "In our tests the cohesive energies of 22 transition metals missed by 0.4 eV per atom on average, and a compound carries its elements' errors in proportion.", "Without spin–orbit coupling, which lowers free atoms of Tl, Pb, Bi and Po, the cohesive energy is too high.", "The states at the Fermi level are averaged over about 0.1 eV.", "The formation energy is relative to fcc Yb, fcc Au and fcc Pb.", "r²SCAN binds trivalent Yb too weakly, by about 0.6 eV for each Yb atom beyond its usual error, and divalent YbCl₂ by 0.4, in our tests against measurement. It also puts Yb's filled 4f levels too high, which narrows the gap of a compound of divalent Yb or closes it."], "values": {"formation_energy_eV_per_atom": -0.834, "energy_above_hull_meV_per_atom": 0, "cohesive_energy_eV_per_atom": 3.58, "band_gap_eV": 0.0, "states_at_fermi_level_per_eV_per_atom": 0.81, "unenhanced_sommerfeld_coefficient_mJ_per_K2_per_mol_of_atoms": 1.9, "density_g_per_cm3": 13.05, "volume_Å3_per_atom": 24.11, "magnetic_order": "none", "formation_energy_with_spin_orbit_eV_per_atom": -0.858, "band_gap_with_spin_orbit_eV": 0.0, "states_at_fermi_level_with_spin_orbit_per_eV_per_atom": null, "dimensions_of_bonding": 3, "is_polar": false, "nearest_neighbours_Å": {"Au–Au": 2.82, "Yb–Au": 2.97, "Au–Pb": 3.19}, "neighbours": {"Yb": "6 Au (2 at 2.97 and 4 at 3.05 Å) and 4 Pb at 3.51 Å", "Au": "1 Au at 2.82 Å, 6 Yb (2 at 2.97 and 4 at 3.05 Å) and 2 Pb at 3.19 Å", "Pb": "4 Au at 3.19 Å, 8 Yb at 3.51 Å and 2 Pb at 3.71 Å"}, "shortest_distances_of_other_pairs_Å": {"Yb–Yb": 3.71}, "lowest_mixture_of_other_formulas": [{"formula": "YbAuPb", "space_group": "F-43m", "share_of_atoms": 0.6, "formation_energy_eV_per_atom": -0.697, "structure_is_by_analogy": true}, {"formula": "YbAu", "space_group": "Pnma", "share_of_atoms": 0.4, "formation_energy_eV_per_atom": -0.946, "structure_is_from": "the Materials Project"}], "energy_above_that_mixture_meV_per_atom": -38}, "measured": ["Measured at an unlisted temperature, in space group P4_2/mnm: a = 8.037 Å and c = 7.465 Å (Fornasini et al., Zeitschrift für Kristallographie - New Crystal Structures 216, 24, 2001; COD 8100915). The relaxed volume is the same. The relaxed crystal is more symmetric than the measured one: its cell's shape differs by strains of up to 0.6%, and its atoms are displaced by up to 0.11 Å. The measured crystal has twice as many atoms in its primitive cell.", "Measured on Yb2PbAu2 (P42/mnm): volume 24.11 Å³/atom (293 K, diffraction)."], "structure": {"cell": {"a": 8.059, "c": 3.712}, "sites": [["Yb", "4g", 0.1728, 0.6728, 0], ["Au", "4h", 0.3765, 0.8765, 0.5], ["Pb", "2b", 0, 0, 0.5]], "relaxed_in": "r²SCAN", "before_relaxation": {"source": "a calculated one from the Materials Project", "space_group": "P4/mbm", "cell": {"a": 8.248, "c": 3.611}, "sites": [["Yb", "4g", 0.1728, 0.6728, 0], ["Au", "4h", 0.3763, 0.8763, 0.5], ["Pb", "2b", 0, 0, 0.5]]}}, "notes_on_the_results": {"notes": ["DFT reaches this structure both by itself and after a learned potential has taken the relaxation's first steps. No distortion of lower symmetry was looked for, except any that an order of spins or orbitals brings, so the crystal may be unstable against one.", "The values with spin–orbit coupling rest on a further run, with no atom moved. All the others leave it out. In our tests on six compounds, our DFT code and VASP differed by 0.01 eV per atom on average in the coupling's effect on the formation energy. The states vary steeply with energy near the Fermi level, so their average can be far from the density at that level itself.", "Another structure of this formula, a measured one (COD 8100915) in space group P4_2/mnm, lies 1 meV per atom above the crystal, which counts as a tie, and has nearly the same volume.", "The relaxed crystal is itself among the listed phases, one from the Materials Project, and the Materials Project or the COD lists a sample in its space group.", "No lower state came from starting with parallel or opposed spins."]}, "run_times": {"relaxation_and_ground_state": ["The learned potential PET-MAD, first guess at the structure, which DFT may not use (10 atoms): 10 s on 4 vCPUs (AMD EPYC).", "Our DFT code, r²SCAN single point, 10 runs (10 atoms): from 11 s (126 k-points, spin-polarised, light settings) to 62 s (400 k-points) on 4 vCPUs, summing to 4.7 min.", "Our DFT code, r²SCAN single point, 3 runs (20 atoms, 72 k-points, spin-polarised, light settings): 14 to 15 s each on 16 vCPUs, summing to 43 s.", "Our DFT code, r²SCAN relaxation, 3 runs (10 atoms): from 11 s (160 k-points, 6 steps) to 13 s (160 k-points, 2 steps) on 16 vCPUs, summing to 35 s.", "Our DFT code, r²SCAN relaxation (10 atoms, 72 k-points, 4 steps): 18 s on 4 vCPUs (Intel Xeon).", "Our DFT code, r²SCAN single point with band energies (10 atoms, 192 k-points, bands at 118 k-points): 9 s on 16 vCPUs (AMD EPYC).", "Our DFT code, r²SCAN single point with density of states (10 atoms, 108 k-points, 864-point k-mesh for the density of states): 41 s on 4 vCPUs (Intel Xeon).", "Our DFT code, r²SCAN+SOC single point with density of states (10 atoms, 108 k-points, 864-point k-mesh for the density of states): 49 s on 16 vCPUs (Intel Xeon).", "Together these used 60 vCPU-minutes."]}}